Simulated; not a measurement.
{"formula": "LiZnN", "space_group": "F-43m", "property": "the gap in a hybrid whose share of exact exchange follows the crystal's screening", "method": {"name": "a dielectric-dependent hybrid, starting from the crystal as relaxed in r²SCAN", "program": "dft", "run_in": "DD-r²SCANH with spin–orbit coupling", "in_general": "DD-r²SCANH is r²SCAN with a share 1/ε∞ of exact exchange at every range. Elements beyond Ni bring spin–orbit coupling, except beside some lanthanides. Zero-point motion, narrowing wide gaps by up to 1 eV, is omitted. Allowing for both, over 39 solids (Riemelmoser et al., 2026, Nat. Commun. 17, 8323) its mean error was 0.1 eV for gaps under 4.5 eV and 0.4 above. HSE06 rivals it only below 2 eV. The DFT code gives the permittivity and the levels, and our own scripts find the band edges among them.", "caveats": ["This hybrid has no fitted number, but its authors chose r²SCAN as its base by agreement with measured band gaps, and this crystal may have been among those compared."]}, "notes": ["The DFT code calculated the crystal as relaxed in r²SCAN, with no atom moved, in the dielectric-dependent hybrid DD-r²SCANH, which here is r²SCAN with 15.5% exact exchange at every range.", "That share is the inverse of the electronic permittivity, which by perturbation theory in r²SCAN is 6.44."], "structure": {"cell": {"a": 4.863}, "sites": [["Li", "4a", 0, 0, 0], ["Zn", "4b", 0.5, 0.5, 0.5], ["N", "4c", 0.25, 0.25, 0.25]], "relaxed_in": "r²SCAN", "starting_structure": "a measured one from the Crystallography Open Database"}, "values": {"band_gap_by_DD-r²SCANH_in_eV": 2.13, "excess_of_the_least_direct_gap_over_the_band_gap_by_DD-r²SCANH_in_eV": 0, "electronic_permittivity_by_r²SCAN": 6.44}, "notes_on_the_results": {"notes": ["Band gap in DD-r²SCANH, with spin–orbit coupling: 2.13 eV, direct, at Γ. Without the coupling the band gap is 2.14 eV."]}, "run_times": {"this_calculation": ["r²SCAN DFPT permittivity and Born charges with their ground state (3 atoms, 9×9×9 k-mesh, 14×14×14 k-mesh for the density and further k-points of its own for the field's response): 11 s on 4 vCPUs (AMD EPYC).", "r²SCAN-based global hybrid single point (3 atoms, 8×8×8 k-mesh): 3 s on 16 vCPUs (AMD EPYC).", "r²SCAN+SOC single point with band energies (3 atoms, 6×6×6 k-mesh, with a search for the band edges over many further k-points): 3 s on 4 vCPUs (AMD EPYC).", "r²SCAN-based global hybrid+SOC single point (3 atoms, 8×8×8 k-mesh): 16 s on 16 vCPUs (Intel Xeon).", "Together these used 6.0 vCPU-minutes."]}}